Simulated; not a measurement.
{"formula": "K2BiAuCl6", "space_group": "P1", "property": "refractive index and optical absorption", "method": {"name": "r²SCAN+rVV10 by independent particles, moved to HSE06's gap, without excitons, local fields, phonons or spin–orbit coupling", "program": "dft", "known_error": "In our tests on 54 crystals with direct gaps over 1.2 eV, it missed the refractive index measured below the gap by 3% on average, while Abbe numbers were about a quarter too high, and absorption near the edge was often only half the measured."}, "notes": ["If p, d or f levels of Bi and Au form a band edge, spin–orbit coupling mixes them, which can brighten a weak or forbidden transition, though not one that parity forbids, and can shrink the spread between polarisations.", "The onsets share the error of HSE06's gap. In our tests on 56 compounds of Tl, Pb or Bi, HSE06 without spin–orbit coupling missed the measured gap by 0.5 eV on average, and was usually too wide.", "Coordinates of k are in the reciprocal axes of the conventional cell.", "The remaining notes are on the crystal's structure and ground state.", "Without spin–orbit coupling, the gap in r²SCAN+rVV10 of a compound of Pb, Bi or Po can be far wider than the real one, as it is in PbTe and Bi₂Te₃.", "With spin–orbit coupling a gap in r²SCAN+rVV10 is usually too narrow, so it needn't be nearer the real one than the gap without."], "caution": "Some of these results are doubtful; see the notes after them.", "structure": {"cell": {"a": 7.595, "b": 7.637, "c": 7.354, "alpha": 118.05, "beta": 90.86, "gamma": 121.61}, "sites": [["K", "1a", 0, 0, 0], ["K", "1a", 0.4996, 0.9452, 0.427], ["Bi", "1a", 0.7222, 0.4005, 0.1306], ["Au", "1a", 0.1686, 0.3941, 0.8195], ["Cl", "1a", 0.0575, 0.4912, 0.3591], ["Cl", "1a", 0.3549, 0.2324, 0.7996], ["Cl", "1a", 0.4737, 0.3094, 0.3589], ["Cl", "1a", 0.5666, 0.9239, 0.8578], ["Cl", "1a", 0.8551, 0.8727, 0.3387], ["Cl", "1a", 0.9437, 0.5099, 0.8321]], "relaxed_in": "r²SCAN+rVV10", "starting_structure": "a calculated one from the Alexandria database"}, "values": {"refractive_index_at_long_wavelengths": 1.86, "electronic_permittivity": 3.44, "refractive_index_at_589_nm": 1.91, "refractive_index_at_589_nm_by_polarisation": {"at 13° from c": 1.86, "at 62° from a": 1.89, "at 30° from b": 1.97}, "birefringence_at_long_wavelengths": 0.105, "birefringence_at_589_nm": 0.114, "abbe_number": 22, "onset_of_direct_absorption_at_1_per_μm_eV": 4.37, "onset_above_band_gap_eV": 0.12, "onset_of_direct_absorption_at_10_per_μm_eV": 4.63, "direct_absorption_at_589_nm_per_μm": 0, "efficiency_of_an_ideal_solar_cell_0.5_μm_thick_by_direct_absorption_percent": 0.0}, "ground_state": {"method": "r²SCAN+rVV10", "program": "dft", "energy_above_hull_meV_per_atom": 86, "magnetic_order": "none"}, "notes_on_the_results": {"notes": ["Every transition is moved up by 0.67 eV, which makes the least direct gap 4.37 eV, as in HSE06. The band gap in HSE06 is 4.25 eV, and without phonons nothing is absorbed between the two.", "The transition across r²SCAN+rVV10's least direct gap, at the zone-boundary point k = (0, 0, 0.5), is weak: its Kane energy 2|p|²/m is 0.85 eV, as a mean over polarisations. The first transition at that point whose mean Kane energy is 1 eV or more lies 1.24 eV higher.", "Some polarisation reaches 1 per μm at 4.37 eV, and at 4.59 eV all of them do, a spread of 0.21 eV. The first polarisation lies at 31° from c and the last at 24° from a, 85° apart.", "Up to 11 eV, the mean ε₂, smoothed by 0.1 eV, has peaks of 4.5 at 5.4 eV, 3.5 at 6.3 eV, 5.1 at 7.2 eV and 3.0 at 8.3 eV.", "Spin–orbit coupling, which is left out, narrows the least direct gap by 0.83 eV, and may move the onsets by as much.", "The remaining notes are on the crystal's structure and ground state.", "The crystal's relaxation moved far from the starting structure."]}, "run_times": {"this_property": ["HSE06 single point with band energies (10 atoms, 3×3×3 k-mesh, bands at 10 k-points): 35 s on 16 vCPUs (Intel Xeon).", "r²SCAN+rVV10 single point with independent-particle optics (10 atoms, 4×4×4 k-mesh, 100 bands, k·p interpolation between the k-points): 1.8 min on 4 vCPUs (Intel Xeon).", "r²SCAN+rVV10 single point with independent-particle optics (10 atoms, 4×4×4 k-mesh, 1 k-point for the optics, 26 empty bands): 93 s on 4 vCPUs (Intel Xeon).", "Together these used 23 vCPU-minutes."]}}